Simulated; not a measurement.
{"formula": "Cu3PSe2S2", "space_group": "Pmn2_1", "property": "lattice thermal conductivity", "of": {"temperature_K": 600}, "method": {"name": "the phonons' Boltzmann equation with three-phonon, four-phonon and isotope scattering, and wave-like tunnelling between branches, on forces from r²SCAN", "program": "The DFT code, phono3py 4.13 and FourPhonon 1.3, with our own scripts for the force constants", "known_error": "In our tests near 300 K, some in PBEsol, crystals that were too anharmonic for this method or had imaginary modes came out at 0.3 to 4 times the measured value."}, "notes": ["Se and S are ordered here on sites with like surroundings, over which a real sample may mix them at random. The conductivity is the ordered model's. Scattering by disorder is left out, so the disordered alloy's may be several times lower, above all where it mixes unlike masses.", "An element's sites are numbered in the order in which the structure lists them.", "Wavevectors q are in the reciprocal axes of the conventional cell.", "The remaining notes are on the crystal's structure and ground state.", "r²SCAN puts Cu's and Ag's filled d levels too high, so such a compound's gap is typically 0.6 to 1.1 eV too narrow, and can close."], "caution": "Some of these results are doubtful; see the notes after them.", "values": {"conductivity_W_per_m_K": null}, "structure": {"cell": {"a": 7.371, "b": 6.509, "c": 6.238}, "sites": [["Cu", "2a", 0, 0.1721, 0], ["Cu", "4b", 0.2476, 0.3406, 0.4621], ["P", "2a", 0, 0.8188, 0.492], ["Se", "2a", 0, 0.1435, 0.6127], ["Se", "2a", 0, 0.8241, 0.1311], ["S", "4b", 0.2348, 0.6623, 0.6016]], "relaxed_in": "r²SCAN", "starting_structure": "a calculated one from the Materials Project"}, "ground_state": {"method": "r²SCAN", "program": "dft", "energy_above_hull_meV_per_atom": 19, "magnetic_order": "none"}, "notes_on_the_results": {"notes": ["The conductivity isn't settled, since in displacements as large as thermal motion's at 600 K the cubic forces are 33.2% of the harmonic ones, and we trust force constants of the lattice at rest only up to 30%. The fitted force constants give no imaginary phonon.", "Its phonons' widths are on average 8.5% of their frequencies, where we trust this perturbation theory only up to 8%. The solution itself came to 1.28 W/(m K), as a mean over directions. That and the figures below may be far off, and count as no values. In our tests, crystals that were too anharmonic mostly came out at 0.4 to 0.9 times their measured conductivities, but CuI at 4 times. The force constants were fitted to the forces in 86 randomly displaced supercells, with Born charges found by perturbation theory with r²SCAN.", "By direction, the solution came to 1.29 W/(m K) along a, 1.09 along b and 1.46 along c.", "The heat capacity is 2.16 MJ/(m³ K). In displacements as large as classical thermal motion's, the cubic forces are 33% of the harmonic ones. The strongest bonds set that figure, which says little of a loosely held atom. Over all the modes, most of which carry little heat, the phonons' widths are on average 8.5% of their frequencies. Four-phonon collisions make 19% of the scattering of those that carry the heat.", "Half of the heat is carried by phonons below 34 cm⁻¹, and nine tenths below 59, in a spectrum that reaches 439 and whose widest gap runs from 307 to 372. Half is carried by free paths of over 42 nm, in modes that hold 0.21% of the heat capacity. Half is carried by phonons that are faster than 2.4 km/s, and half by those that live longer than 11 ps. These medians follow whichever modes still carry the heat, so more scattering can raise them.", "By frequency, 20% of the heat is carried below 20 cm⁻¹, and from there, in steps of 10 cm⁻¹, the shares are 16, 25, 22, 7, 2, 2 and 1%, with 5% above 90. By branch, counted from the lowest at each wavevector, the first 6 carry 31, 34, 26, 1, 1 and 0%, and the other 42 together 8%.", "These are the 8 modes with the largest shares of the heat on this mesh of 441 wavevectors, each with its number of equivalent wavevectors, its frequency, speed and lifetime, and their joint share: branch 3 at q = (0, 0, 1/9), ×2, 34 cm⁻¹, 5.5 km/s, 20 ps, 5.4%; branch 2 at q = (0, 0, 1/9), ×2, 14 cm⁻¹, 2.4 km/s, 93 ps, 4.8%; branch 3 at q = (0, 1/7, 1/9), ×4, 46 cm⁻¹, 4.4 km/s, 10 ps, 3.9%; branch 2 at q = (1/7, 0, 0), ×2, 16 cm⁻¹, 2.5 km/s, 59 ps, 3.9%; branch 3 at q = (0, 1/7, 0), ×2, 37 cm⁻¹, 4.8 km/s, 14 ps, 3.8%; branch 1 at q = (1/7, 0, 0), ×2, 16 cm⁻¹, 2.4 km/s, 60 ps, 3.6%; branch 3 at q = (1/7, 1/7, 0), ×4, 47 cm⁻¹, 4.2 km/s, 9.8 ps, 3.4%; branch 3 at q = (1/7, 0, 1/9), ×4, 42 cm⁻¹, 4.4 km/s, 9.6 ps, 3.3%. The modes nearest Γ also stand for the longer waves that the mesh misses, so their shares, and those of the lowest frequencies, depend on the mesh. The four-phonon rates are sampled at random, so the lifetime and share of a mode that is scattered mostly that way can be far off.", "It would be 23% higher without four-phonon scattering, the same with one isotope of each element, and the same by relaxation times, which treat every collision as resisting the flow. Tunnelling between modes gives 15% of it, or 0.19 W/(m K), which is left out of the shares of the heat above. Our own correction for the longest sound waves, which phono3py's mesh samples poorly, gives 19% of the conductivity. In grains of 100 nm, whose walls scatter every phonon, it is 0.90 W/(m K), or 70% as much. That includes 0.19 W/(m K) of tunnelling, which was calculated again with the walls' scattering added to the modes' widths. Of the heat in those grains, tunnelling aside, half is carried below 40 cm⁻¹ and nine tenths below 76, and the lowest three branches carry 85%. With tunnelling, the conductivity within such a grain is 0.94 W/(m K) along a, 0.78 along b and 0.99 along c. Tunnelling isn't calculated again for the mean values without four-phonon scattering and with one isotope of each element, but is held at 0.19 W/(m K).", "By the fitted force constants, the lowest optical mode at Γ is 51 cm⁻¹, moving the atoms mostly along a, with 56% of its kinetic energy on Cu (56% on Cu2) and 43% on Se (23% on Se1 and 20% on Se2); and the lowest mode of the waves that double the cell, at q = (0, 1/2, 0), is 42 cm⁻¹, moving the atoms mostly along a, with 59% of its kinetic energy on Cu (52% on Cu2) and 36% on Se (25% on Se1 and 11% on Se2). A mode can be low because its atoms are heavy, so these shares needn't show which atom is held most loosely.", "At 600 K its phonons are strongly damped. Heat then also shifts their frequencies, which is left out, and can change the value by a third or more.", "A separate calculation of its harmonic spectrum, by frozen waves, found no imaginary mode at its own wavevectors."]}, "run_times": {"this_property": ["Drawing of randomly displaced supercells: 2 s on 4 vCPUs (AMD EPYC).", "r²SCAN single point, 90 runs: from 8 s (64 atoms, 4 k-points) to 47 s (80 atoms, 9 k-points) on 16 vCPUs, summing to 33 min.", "r²SCAN DFPT permittivity and Born charges with their ground state (16 atoms, 96 k-points, 504-point k-mesh for the density and further k-points of its own for the field's response): 3.9 min on 16 vCPUs (AMD EPYC).", "phono3py and FourPhonon, phonon Boltzmann transport with three-phonon scattering and randomly sampled four-phonon processes, after a fit of force constants to given forces (16 atoms, 441 three-phonon q-points): 2.4 min on 16 vCPUs (AMD EPYC).", "Together these used 10 vCPU-hours."]}}